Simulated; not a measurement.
{"property": "XPS core-level shifts at a defect", "host": "In₀.₅Ga₀.₅As, with In and Ga in alternate (001) planes (the real alloy is mostly random)", "formula": "InGaAs2", "space_group": "P-4m2", "defect": "Hg on a site of Ga", "symbol": "Hg_Ga(-1)", "charge": -1, "series": ["Core-level shifts of the host's atoms around a guest on a site of Ga in In₀.₅Ga₀.₅As, with In and Ga in alternate (001) planes (the real alloy is mostly random)"], "method": "Every value is calculated by DFT, and not measured, in the plane-wave PAW program VASP 6.6.1. The cell has 216 sites, on a lattice from r²SCAN in our DFT code, with one mean-value k-point, a cutoff of 410 eV, a finer grid for the density than usual and the PAW files As_GW, Ga_GW, Hg and In. The Ga that gets a hole has Ga_d_GW instead, whose d shell is in the valence, both with the hole and without, but not in the relaxation or the table of atoms. The In that gets a hole has In_d instead, whose d shell is in the valence, both with the hole and without, but not in the relaxation or the table of atoms. The start is the lowest state of this charge in an earlier search of many sites, shapes and spins, in r²SCAN and HSE06. Its relaxation is in the meta-GGA r²SCAN, as a closed shell. That state's bonds, charges and core levels are used to choose at most three atoms, within 5.5 Å of the defect. On that structure, r²SCAN, the screened hybrid HSE06 and the GGA PBEsol give each one's binding energy as the difference of two total energies (ΔSCF), without and with a whole core hole. Its electron leaves the cell, the valence electrons relax, and the atoms and the other core electrons are held. The hole has no spin, and there is no spin–orbit coupling. Such an energy holds a constant of the PAW file, so only its shift is given, from a reference in the same supercell. Our own code aligns each cell with the perfect one by its far atoms' core levels, and takes out the potential of a charged defect's images, as Kumagai and Oba's point charges (Phys. Rev. B 89, 195205) in the crystal's calculated static permittivity. Bader charges are from critic2, with the smooth valence density summed in the whole density's basins, so they can differ from all-electron ones. The warm-ups start from neutral atoms' density, which in a charged cell draws a harmless warning from VASP's mixer (BRMIX).", "definitions": "A positive shift is to a higher binding energy. It's that between two peaks of one sample, with one Fermi level, in the limit of few defects. A defect that moves the Fermi level also moves all the peaks together, which isn't counted. A charged defect's own potential is counted, with no screening by free carriers or by a nearby defect of the other sign. The initial-state part is from the Kohn–Sham core level in the ground state, and the screening part is the rest, which is negative where the electrons screen the hole better than at the reference. The final state is the one that an SCF with a closed shell reached, and there are no satellites, widths or intensities. Few atoms lie beside a dilute defect, so a shift doesn't show that its peak could be seen. A small v is a vacancy.", "lab_check": "This method missed its lab check, whose mark was a mean miss of 25%. On 36 shifts of a host's atom with one or two known bonds changed, r²SCAN's mean miss was 0.63 eV, or 56% of the measured shifts' mean size (59% in HSE06 and 52% in PBEsol). Of the 34 that were measured at 0.3 eV or more, it gave 33 the right sign and 1 almost no shift, but it gave the smaller shift of Si–H in silicon the wrong sign. All are lines of O, C, Si, Ge or As, so no metal's line was checked, and none was measured at a lone defect in a bulk crystal. They are of the same bond at a surface, at an interface or in a film, where its strain, screening and charge differ. Our shift was too large in 13 of the 14 where our defect was charged (mostly O–H), and too small in 15 of the 22 where it was neutral. On 6 shifts between two forms of a guest, mostly in heavily doped or implanted samples, r²SCAN's mean miss was 2.55 eV (89%), with every sign right. Most of that miss is from two shifts in SiO₂ between forms of opposite charge, which it made about 2.5 times too large.", "known_error": "In our tests in r²SCAN, a cell about twice as large moved 35 shifts at 16 charged defects by a mean 0.02 eV (1.5% of their mean size) and at most 0.08, and 12 shifts at 6 neutral ones by a mean 0.04 eV (6%) and at most 0.15, at a deep defect in silicon. A cutoff of 600 eV with harder PAW files for the light elements moved 20 shifts by a mean 0.01 eV (0.7%). Like atoms' core levels in the perfect cells differ by up to 0.04 eV, and mostly by under 0.01, so a shift of under 0.1 eV means little. Searching 47 defects again, with three times the random moves, found a state that was over 0.1 eV lower at 5 of their 154 stable charges (3%), all in oxides.", "notes": ["Hg's own line isn't given, as this defect is the reference for Hg's other forms in this crystal.", "With one k-point, atoms that should be alike beside a deep defect in silicon can differ in their places and shifts, and the most shifted of them is the one given. This host's narrow gap probably gives it the same error.", "This PAW file for As freezes the shallow 3d shell that holds the hole, which can put its shifts off, above all beside O or F. "], "lines": [{"line": "As 3d", "atom": "As4", "which": "the As whose bonds the defect changes most, or one of several such, which is on or near a site of its own, 2.6 Å from the nearest part of the defect", "neighbours_in_r²SCAN": "1 Ga at 2.42 Å, 2 In at 2.59 Å and 1 Hg at 2.63 Å", "Bader_charge_in_r²SCAN_e": -0.6, "against": "the line of As in the perfect crystal", "shift_eV": {"r²SCAN": -0.5, "HSE06": -0.52, "PBEsol": -0.45}, "agreement_between_methods": "The three methods agree on the sign. They span 0.07 eV, or 14% of their mean size.", "parts_in_r²SCAN_eV": {"initial_state": -0.46, "screening": -0.04}, "alignment_and_images_included_in_r²SCAN_eV": -0.16, "reference_sites_in_r²SCAN": [{"neighbours": "2 Ga at 2.48 Å and 2 In at 2.63 Å", "Bader_charge_e": -0.69}]}, {"line": "Ga 2p", "atom": "Ga13", "which": "of the Ga at and around the defect, the one with the largest initial-state shift, which is on or near a site of its own, 4.2 Å from the nearest part of the defect", "neighbours_in_r²SCAN": "4 As at 2.42 to 2.49 Å", "Bader_charge_in_r²SCAN_e": 0.68, "against": "the line of Ga in the perfect crystal", "shift_eV": {"r²SCAN": -0.28, "HSE06": -0.29, "PBEsol": -0.26}, "agreement_between_methods": "The three methods agree on the sign. They span 0.03 eV, or 11% of their mean size.", "parts_in_r²SCAN_eV": {"initial_state": -0.27, "screening": -0.01}, "alignment_and_images_included_in_r²SCAN_eV": -0.15, "reference_sites_in_r²SCAN": [{"neighbours": "4 As at 2.48 Å", "Bader_charge_e": 0.68}]}, {"line": "In 3d", "atom": "In11", "which": "of the In at and around the defect, the one with the largest initial-state shift, which is on or near a site of its own, 4.2 Å from the nearest part of the defect", "neighbours_in_r²SCAN": "4 As at 2.59 to 2.64 Å", "Bader_charge_in_r²SCAN_e": 0.7, "against": "the line of In in the perfect crystal", "shift_eV": {"r²SCAN": -0.26, "HSE06": -0.27, "PBEsol": -0.25}, "agreement_between_methods": "The three methods agree on the sign. They span 0.02 eV, or 8% of their mean size.", "parts_in_r²SCAN_eV": {"initial_state": -0.26, "screening": 0.0}, "alignment_and_images_included_in_r²SCAN_eV": -0.15, "reference_sites_in_r²SCAN": [{"neighbours": "4 As at 2.63 Å", "Bader_charge_e": 0.71}]}], "structure_in_r²SCAN": {"shape": "One Hg lies on a 4-fold site of Ga, with 4 As at 2.62 to 2.63 Å.", "largest_force_eV_per_Å": 0.03, "triplet_above_the_closed_shell_at_this_structure_and_k_point_eV": 1.17, "nearest_and_most_shifted_atoms": {"columns": "atom, x, y and z (Å from the defect's middle), Bader charge (e), and initial-state shift (eV; As 3d, Ga 2p and In 3d) from its own site in the perfect crystal, or for one of the defect's own atoms from its reference. The initial-state shifts of Ga and In are rough here, with the d shell frozen, which has moved them by up to 0.6 eV, or more than their size", "rows": ["Hg1 0.000 0.000 0.000 +0.11 –", "As2 0.000 2.208 1.411 -0.60 -0.44", "As3 -0.002 -2.211 1.408 -0.60 -0.46", "As4 2.204 0.002 -1.426 -0.60 -0.46", "As5 -2.205 0.003 -1.424 -0.60 -0.46", "In6 2.071 -2.107 2.956 +0.70 -0.28", "In7 -2.075 -2.107 2.958 +0.70 -0.27", "In8 -2.075 2.108 2.958 +0.70 -0.27", "In9 2.076 2.109 2.958 +0.70 -0.27", "In10 -2.107 -2.068 -2.978 +0.70 -0.28", "In11 2.106 -2.070 -2.978 +0.70 -0.28", "Ga12 0.002 4.194 0.021 +0.68 -0.33", "Ga13 4.197 -0.005 -0.048 +0.68 -0.33", "In14 -2.109 2.072 -2.980 +0.70 -0.28", "In15 2.109 2.072 -2.981 +0.70 -0.28", "Ga16 -4.200 -0.006 -0.047 +0.68 -0.33", "Ga17 -0.001 -4.200 0.020 +0.68 -0.33"]}, "primitive_cell_Å": ["4.1530 0.0000 0.0000", "0.0000 4.1530 0.0000", "0.0000 0.0000 5.9224"], "supercell_matrix": [[3, -3, 0], [3, 3, 0], [0, 0, 3]], "nearest_image_Å": 17.6}, "run_times": ["r²SCAN relaxation in VASP, with core levels and a triplet's single point (216 atoms): 2,039 s on 16 vCPUs (AMD EPYC).", "r²SCAN relaxation of the perfect cell in VASP, with core levels (216 atoms): 1,506 s on 16 vCPUs (AMD EPYC).", "r²SCAN single point in VASP, and its Bader charges in critic2, 2 runs (216 atoms): 931 to 1,068 s each on 16 vCPUs (AMD EPYC, Intel Xeon).", "r²SCAN single points without a core hole and with each, in VASP, from a semilocal warm-up, 6 runs (216 atoms): 770 to 2,804 s each on 16 vCPUs (AMD EPYC, Intel Xeon).", "HSE06 single point without a core hole, in VASP, from a semilocal warm-up, 6 runs (216 atoms): 1,755 to 3,449 s each on 16 vCPUs (AMD EPYC, Intel Xeon).", "HSE06 single point with a core hole, in VASP, from a semilocal warm-up, 6 runs (216 atoms): 1,910 to 3,336 s each on 16 vCPUs (AMD EPYC, Intel Xeon).", "PBEsol single points without a core hole and with each, in VASP, from a semilocal warm-up, 6 runs (216 atoms): 472 to 1,661 s each on 16 vCPUs (AMD EPYC, Intel Xeon).", "PBEsol single point without a core hole, in VASP, from a semilocal warm-up (216 atoms): 262 s on 16 vCPUs (AMD EPYC)."]}